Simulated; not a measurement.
{"formula": "Cu2CdSnTe3S", "space_group": "Cm", "property": "point defect", "of": {"defect": "Cu vacancy"}, "method": {"name": "r²SCAN+rVV10 supercell at one k-point, searched from several starting structures in PBEsol, corrected for its size, and set against HSE06's band edges", "program": "VASP 6.6.1, with our DFT code for the band edges and the permittivity, and pydefect 0.10.1 for the correction"}, "notes": ["The remaining notes are on the crystal's structure and ground state.", "The ground state's two gaps alone don't show whether spin–orbit coupling has inverted the bands.", "r²SCAN+rVV10 puts Cu's and Ag's filled d levels too high, so such a compound's gap is typically 0.6 to 1.1 eV too narrow, and can close."], "caution": "Some of these results are doubtful; see the notes after them.", "values": {"host_band_gap_eV": 0.73, "stable_charges": [0, -1], "transition_levels": [{"charges": "0/-1", "above_valence_band_eV": 0.03, "below_conduction_band_eV": 0.69, "kind": "shallow acceptor"}], "formation_energy_with_fermi_level_at_valence_band_top_eV": {"0": 0.57, "-1": 0.6}, "formation_energy_with_fermi_level_in_mid_gap_eV": 0.24, "growth_for_these_energies": {"favours_the_defect": "most", "chemical_potentials_from_elements_at_0_K_eV": {"Cu": -0.15}, "in_equilibrium_with": ["the phases into which the crystal would decompose, in its place", "solid SnTe from the Materials Project", "solid Cu₅Sn₂Te₇ from the Materials Project", "solid Sn₄Te₅ (structure by analogy)"]}, "opposite_growth": {"chemical_potentials_from_elements_at_0_K_eV": {"Cu": 0.0}, "in_equilibrium_with": ["the phases into which the crystal would decompose, in its place", "elemental Cu"], "adds_to_formation_energy_eV": 0.15}}, "structure": {"cell": {"a": 8.544, "b": 8.569, "c": 7.3, "beta": 125.2}, "sites": [["Cu", "4b", 0, 0.2241, 0], ["Cd", "2a", 0.4687, 0, 0.4588], ["Sn", "2a", 0.0053, 0, 0.4693], ["Te", "2a", 0.6062, 0, 0.1873], ["Te", "4b", 0.1336, 0.25, 0.763], ["S", "2a", 0.101, 0, 0.2046]], "relaxed_in": "r²SCAN+rVV10", "starting_structure": "a calculated one from the Open Quantum Materials Database"}, "ground_state": {"method": "r²SCAN+rVV10", "program": "our DFT code", "energy_above_hull_meV_per_atom": 32, "magnetic_order": "none"}, "notes_on_the_results": {"notes": ["Charges from +1 to −1 were calculated, in a supercell of 48 atoms whose images lie 11.3 Å apart. There, at one mean-value k-point, away from Γ, VASP relaxed six defect structures with PBEsol, and then, with r²SCAN+rVV10, the best at each charge that the defect held. A relaxation stops, often at its first step in the second functional, once it is predicted to gain under 4 meV more in the first or 8 meV in the second, and that gain is counted. One that runs out of steps may have up to 50 meV left. The size correction (after Kumagai and Oba) uses a static permittivity of 12.5 to 14.3 by axis, from our DFT code's perturbation theory with r²SCAN. That functional gives this crystal a direct gap of only 0.22 eV, so the permittivity is a rough one, from a coarse k-mesh that avoids the points of high symmetry.", "Aligned by the mean electrostatic potential, HSE06's valence-band top lies 0.44 eV below r²SCAN+rVV10's, and its conduction-band bottom 0.11 eV above r²SCAN+rVV10's, whose gap is 0.18 eV with the supercell's settings. These values leave out spin–orbit coupling, which narrows the ground state's gap by 0.08 eV. Unless it is said below, a deep level stays put while those edges move, so its depth changes by that edge's shift.", "The level (0/−1) is shallow: no deeper state of its hole was found by a search that began in PBEsol, and a hydrogen-like model with a calculated band mass of 0.45 free-electron masses binds it by roughly 0.033 eV.", "At a charge of −1, its nearest S (at first 2.28 Å away) moves about 0.05 Å outwards, and its 3 nearest Te (at first 2.57 to 2.62 Å away) move about 0.15 Å inwards.", "These energies put the crystal 32 meV per atom above its competing phases of other formulas, so it is taken as level with them, which narrows the chemical potentials' range or fixes them.", "With the Fermi level less than 0.13 eV below the conduction-band bottom its energy is below zero, so it would form until it had pushed the Fermi level back."], "on_the_method": {"known_error": "This sort of defect wasn't checked systematically, but donors' levels deeper than 0.1 eV were 0.4 eV from measured ones on average, and anion vacancies' 0.6 eV; formation energies were 0.5 eV off for Schottky and Frenkel pairs, nearly all in halides, and a like calculation of neutral oxygen vacancies was 0.8 eV off."}}, "run_times": {"this_property": ["Our DFT code, r²SCAN single point, 2 runs (8 atoms): 8 s (45 k-points) and 16 s (180 k-points) on 4 vCPUs (AMD EPYC).", "Our DFT code, r²SCAN single point with band energies (8 atoms, 5×5×5 k-mesh, bands at 172 k-points): 20 s on 16 vCPUs (AMD EPYC).", "Our DFT code, r²SCAN single point with band energies, 2 runs (8 atoms, 5×5×5 k-mesh): 13 s (bands at 10 k-points) and 15 s (bands at 15 k-points) on 4 vCPUs (AMD EPYC).", "Our DFT code, HSE06 single point with band energies, 2 runs (8 atoms, 75 k-points): 96 s (bands at 5 k-points) and 2.2 min (bands at 3 k-points) on 16 vCPUs.", "Our DFT code, HSE06 single point (8 atoms, 75 k-points): 1.9 min on 16 vCPUs (Intel Xeon).", "Our DFT code, r²SCAN single point with band energies (8 atoms, 100 k-points, bands at 4 k-points): 23 s on 4 vCPUs (Intel Xeon 6975P-C).", "Our DFT code, r²SCAN DFPT permittivity and Born charges with their ground state (8 atoms, 45 k-points): 7.6 min on 4 vCPUs (AMD EPYC 9R45).", "Our DFT code, r²SCAN DFPT Γ-point phonons with their ground state (8 atoms, 45 k-points): 41 min on 4 vCPUs (Intel Xeon 6975P-C).", "pydefect, finite-size charge corrections, 5 runs: 1 to 3 s each on 4 vCPUs, summing to 9 s.", "Its runs, timed or not, include those on the perfect crystal, and any on an element, but not those behind its hull of competing phases."]}}